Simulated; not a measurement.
{"formula": "TlAlS2", "space_group": "C2/c", "property": "band gap under pressure", "method": {"name": "r²SCAN+rVV10, from cells of slightly less and more volume with the shape and atoms relaxed, at 0 K", "program": "dft", "known_error": "In our tests of r²SCAN on nine mostly stiff crystals without moments, the gap's dE/d ln V was on average 1.0 eV from the measured one and its dE/dP 7 meV per GPa, though a soft crystal's error per GPa can be many times that."}, "notes": ["The slopes leave out spin–orbit coupling, which can change them.", "The remaining notes are on the crystal's structure and ground state.", "The gap in r²SCAN+rVV10 is typically 20 to 30% too narrow, by our tests.", "With spin–orbit coupling a gap in r²SCAN+rVV10 is usually too narrow, so it needn't be nearer the real one than the gap without."], "caution": "The crystal's structure or ground state is in some doubt; see the notes after the results.", "values": {"gap_slope_with_pressure_meV_per_GPa": -77.3, "gap_slope_with_log_volume_eV": 3.1, "least_direct_gap_slope_with_log_volume_eV": 2.89, "hydrostatic_bulk_modulus_GPa": 40.1}, "structure": {"cell": {"a": 10.259, "b": 10.257, "c": 15.133, "beta": 99.88}, "sites": [["Tl", "8f", 0.0361, 0.1881, 0.3886], ["Tl", "8f", 0.2155, 0.439, 0.1131], ["Al", "8f", 0.102, 0.1886, 0.6632], ["Al", "8f", 0.1453, 0.4357, 0.8378], ["S", "4e", 0, 0.4344, 0.25], ["S", "4e", 0, 0.9419, 0.25], ["S", "8f", 0.0437, 0.3124, 0.9287], ["S", "8f", 0.2062, 0.0631, 0.5748], ["S", "8f", 0.246, 0.1884, 0.2488]], "relaxed_in": "r²SCAN+rVV10", "starting_structure": "a calculated one from the Materials Project"}, "ground_state": {"method": "r²SCAN+rVV10", "program": "dft", "energy_above_hull_meV_per_atom": 0, "band_gap_eV": 2.17, "band_gap_with_spin_orbit_eV": 1.94, "magnetic_order": "none"}, "notes_on_the_results": {"notes": ["With 2% less and more volume (steps of 0.02 in ln V), and the shape and atoms relaxed, the pressure changes by +0.84 and −0.76 GPa, which is a bulk modulus of 40.1 GPa. Each 1% of volume changes a by 0.33%, b by 0.33% and c by 0.34%, and the angles too.", "The r²SCAN+rVV10 gap changes by −66 meV when squeezed and by +58 meV when stretched, so dE/d ln V is 3.10 eV and dE/dP is −77.3 meV per GPa.", "The least direct gap changes by −61 meV when squeezed and by +54 meV when stretched, so its dE/d ln V is 2.89 eV and its dE/dP is −72.1 meV per GPa.", "The remaining notes are on the crystal's structure and ground state.", "Learned potentials relaxed some other structures of this formula and put them higher, and DFT didn't calculate them, so one may still be lower."]}, "run_times": {"this_property": ["r²SCAN+rVV10 relaxation in a fixed cell, 9 runs (32 atoms, 48 k-points): from 14 s (1 step) to 43 s (6 steps) on 16 vCPUs (AMD EPYC), summing to 4.3 min.", "r²SCAN+rVV10 single point with band energies, 3 runs (32 atoms, 16 k-points, bands at 34 k-points): 19 to 21 s each on 16 vCPUs (AMD EPYC), summing to 61 s.", "Together these used 85 vCPU-minutes."]}}